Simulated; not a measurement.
{"formula": "SnS2", "space_group": "P-3m1", "property": "how the gap and the moments change with volume and pressure", "method": {"name": "a calculation under pressure, starting from the crystal as relaxed in vdW-DF3-opt2", "program": "VASP 6.6.1", "run_in": "vdW-DF3-opt2", "as_run": ["VASP calculated the response to pressure, in vdW-DF3-opt2."], "in_general": "The crystal is held at 2% less and more volume, or 1% if its gap is narrow, with its shape and atoms relaxed, in the ground state's own method and magnetic order. The gap is that method's own, and not a hybrid's. No slope counts where the two sides differ widely, as when another band edge or spin state takes over. Our DFT code or VASP gives each cell's forces, stress, moments and levels. Our DFT code relaxes the atoms, and our own scripts do so for VASP, whose stress they correct for its cutoff. They also choose the cells and take differences."}, "structure": {"cell": {"a": 3.683, "c": 5.83}, "sites": [["Sn", "1a", 0, 0, 0], ["S", "2d", "1/3", "2/3", 0.2541]], "relaxed_in": "vdW-DF3-opt2", "starting_structure": "a measured one from the Crystallography Open Database"}, "values": {"gap's_slope_with_the_logarithm_of_the_volume_in_eV": 3.88, "gap's_slope_with_pressure_in_meV_per_GPa": -143.1, "least_direct_gap's_slope_with_the_logarithm_of_the_volume_in_eV": 2.98, "growth_of_the_moments_for_1%_more_volume_in_%": null, "bulk_modulus_under_hydrostatic_pressure_in_GPa": 27}, "notes_on_the_results": {"notes": ["VASP calculated the response to pressure, in vdW-DF3-opt2.", "Under pressure: with 2% less and more volume (steps of 0.02 in ln V), and the shape and atoms relaxed, the pressure changes by +0.60 and −0.49 GPa, which is a bulk modulus of 27.1 GPa. Each 1% of volume changes a by 0.10% and c by 0.81%.", "The vdW-DF3-opt2 gap changes by −79 meV when squeezed and by +77 meV when stretched, so dE/d ln V is 3.88 eV and dE/dP is −143.1 meV per GPa.", "The least direct gap changes by −60 meV when squeezed and by +59 meV when stretched, so its dE/d ln V is 2.98 eV and its dE/dP is −109.7 meV per GPa."]}, "run_times": {"this_calculation": ["The learned potential PET-OMat, finite-difference Hessian to precondition DFT's relaxation, 5 runs (3 atoms): 8 to 9 s each on 4 vCPUs (AMD EPYC), summing to 41 s.", "VASP, vdW-DF3-opt2 relaxation in a fixed cell, 5 runs (3 atoms, 700 k-points): from 29 s to 54 s (both of those: 2 steps) on 16 vCPUs, summing to 3.2 min.", "VASP, vdW-DF3-opt2 single point with band energies, 3 runs (3 atoms, 144 k-points): from 18 s (bands at 67 k-points) to 23 s (bands at 42 k-points) on 16 vCPUs (AMD EPYC), summing to 63 s.", "Together these used 71 vCPU-minutes."]}}